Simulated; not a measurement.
{"formula": "Li2MgSiO4", "space_group": "P2_1/c", "property": "electric field gradients and quadrupole couplings", "method": {"name": "r²SCAN", "program": "dft", "known_error": "In our tests on 74 crystals, 83 quadrupole couplings of various elements lay typically 10% from the measured ones, and within 25% four times in five, though small ones can be far off."}, "notes": ["The gradients are for atoms at rest. Vzz is the tensor's principal value of largest size. A coupling is the size of eQVzz/h, for the isotope's tabulated quadrupole moment Q (Stone, IAEA, INDC(NDS)-0833, 2021). A site's number counts its element's sites in the structure's order.", "The remaining notes are on the crystal's structure and ground state.", "The gap in r²SCAN is typically 20 to 30% too narrow, by our tests."], "caution": "Some of these results are doubtful; see the notes after them.", "structure": {"cell": {"a": 4.982, "b": 10.675, "c": 7.974, "beta": 128.15}, "sites": [["Li", "4e", 0.0343, 0.0742, 0.2373], ["Li", "4e", 0.1884, 0.1621, 0.9969], ["Mg", "4e", 0.3089, 0.6652, 0.0005], ["Si", "4e", 0.4357, 0.0866, 0.749], ["O", "4e", 0.1054, 0.0902, 0.7473], ["O", "4e", 0.2455, 0.6605, 0.5391], ["O", "4e", 0.329, 0.1593, 0.5336], ["O", "4e", 0.4566, 0.0579, 0.2489]], "relaxed_in": "r²SCAN", "starting_structure": "a measured one from the Crystallography Open Database"}, "values": {"sites": {"Li1": {"Vzz_1e21_V_per_m2": 0.125, "asymmetry": 0.8, "isotope": "7Li", "quadrupole_coupling_size_MHz": 0.121, "highest_NQR_line_MHz": 0.067}, "Li2": {"Vzz_1e21_V_per_m2": 0.058, "asymmetry": 0.92, "isotope": "7Li", "quadrupole_coupling_size_MHz": 0.056, "highest_NQR_line_MHz": 0.032}, "Mg": {"Vzz_1e21_V_per_m2": 1.18, "asymmetry": 0.53, "Vzz_axis": "at 78° to its shortest bond (to O)", "isotope": "25Mg", "quadrupole_coupling_size_MHz": 5.68, "highest_NQR_line_MHz": 1.62}, "Si": {"Vzz_1e21_V_per_m2": -0.46, "asymmetry": 0.53}, "O1": {"Vzz_1e21_V_per_m2": 4.53, "asymmetry": 0.12, "isotope": "17O", "quadrupole_coupling_size_MHz": 2.81, "highest_NQR_line_MHz": 0.84}, "O2": {"Vzz_1e21_V_per_m2": 4.75, "asymmetry": 0.15, "isotope": "17O", "quadrupole_coupling_size_MHz": 2.94, "highest_NQR_line_MHz": 0.879}, "O3": {"Vzz_1e21_V_per_m2": 4.46, "asymmetry": 0.32, "isotope": "17O", "quadrupole_coupling_size_MHz": 2.76, "highest_NQR_line_MHz": 0.811}, "O4": {"Vzz_1e21_V_per_m2": 4.89, "asymmetry": 0.13, "isotope": "17O", "quadrupole_coupling_size_MHz": 3.02, "highest_NQR_line_MHz": 0.904}}}, "ground_state": {"method": "r²SCAN", "program": "dft", "energy_above_hull_meV_per_atom": 0, "magnetic_order": "none"}, "notes_on_the_results": {"notes": ["Where the asymmetry is near 1, Vzz's sign and axis say little."]}, "run_times": {"this_property": ["r²SCAN single point with electric field gradients (32 atoms, 120 k-points): 8 s on 16 vCPUs (AMD EPYC)."]}}